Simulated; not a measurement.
{"material": "amorphous Lu₀.₉Ga₀.₁O₁.₅ on GaN", "family": "amorphous insulators on GaN and silicon carbide", "design": {"channel": "GaN", "host": "Lu", "guest": "Ga", "share": 0.1, "nitrogen": 0}, "what": "one periodic stack of partly crystallised Lu₀.₉Ga₀.₁O₁.₅ and GaN(0001), with two interfaces", "formula": "Ga124Lu38H18N120O72", "method": "Quenched from the melt with the learned potential PET-MAD, and partly relaxed in r²SCAN with the channel's inner planes held. The barriers use this stack's line-up, HSE06 edges for the channel, and dielectric-dependent PBE0 edges for the vibrating glass. The channel is two mirrored halves, whose backs are capped with hydrogen and face each other across a gap.", "check_against_measurements": {"summary": "Barriers for holes were compared with 18 photoemission values from three groups, mostly of simple oxides on GaN. A change of insulator within one group's values was 0.63 eV off, against 1.03 eV for predicting no change, but among the metal oxides alone it was hardly better than predicting no change. Barriers for electrons failed the same check (1.6 eV off, no better than no change), and oxynitrides, the interface's own dipole and the other properties are unchecked.", "properties": {"barrier for holes": {"bar": "missed, with an error in a change of 0.63 eV, where 0.5 was allowed and predicting no change gives 1.03", "least_change_taken_as_resolved": "0.65 eV"}}, "failed": {"barrier for electrons": "an error in a change of 1.63 eV, against a bar of 0.50 and 1.60 for predicting no change"}}, "known_limit": "Against 12 measured cases on GaN and SiC, ten of this method's conduction edges were within about 0.8 eV, as often high as low. MgO's was about 3 eV too low, and that of an oxide of Al and Ti 1.5 eV too high. So a change in the barrier for electrons between insulators was no better than predicting none.", "caveats": ["By our own rule, a cell is partly crystallised if its cations' strongest Bragg peak is over half a perfect crystal's. Glassy ones have 0.15 to 0.4 of it, and some lie between.", "The hybrid's gaps of these glasses can miss those of real films by about 2 eV either way. Silica's is 9.9 eV against a measured 8.9 (Afanas'ev and Stesmans, 2000), and MgO's barriers on GaN are 2.3 eV for holes and 0.1 for electrons, against a measured 1.2 and 2.8 (Supardan and colleagues, 2019)."], "quench_ps": 13.8, "partly_crystallised": true, "strongest_bragg_peak_of_the_cations": 0.538, "barriers_ev": {"electrons": 0.636, "holes": 1.665}, "r2scan_gap_at_one_k_point_ev": 2.418, "largest_force_left_ev_angstrom": 0.046, "structure_from_learned_potential": {"lattice_angstrom": [[9.567, 5.524, 0.0], [-9.567, 5.524, 0.0], [0.0, 0.0, 44.943]], "sites_fractional": [["Ga", 0.9961, 0.4971, 0.6232], ["Ga", 0.1647, 0.833, 0.6219], ["Ga", 0.9983, 0.9977, 0.625], ["Ga", 0.157, 0.3317, 0.6244], ["Ga", 0.3336, 0.6638, 0.6228], ["Ga", 0.3309, 0.1653, 0.6242], ["Ga", 0.4961, 0.4934, 0.6252], ["Ga", 0.6656, 0.829, 0.624], ["Ga", 0.4981, 0.9974, 0.6246], ["Ga", 0.6657, 0.3294, 0.6247], ["Ga", 0.8314, 0.6635, 0.6253], ["Ga", 0.8304, 0.1628, 0.6234], ["N", 0.1657, 0.6645, 0.6098], ["N", 0.3331, 0.0005, 0.6098], ["N", 0.1642, 0.1658, 0.6106], ["N", 0.3309, 0.4951, 0.6102], ["N", 0.5001, 0.8319, 0.61], ["N", 0.4986, 0.3301, 0.6105], ["N", 0.6623, 0.6608, 0.6106], ["N", 0.8318, 0.9958, 0.6101], ["N", 0.6636, 0.1637, 0.6096], ["N", 0.8297, 0.4976, 0.6101], ["N", 0.9959, 0.83, 0.6097], ["N", 0.9938, 0.3309, 0.6088], ["Ga", 0.1665, 0.6661, 0.5662], ["Ga", 0.334, 0.0007, 0.5663], ["Ga", 0.1663, 0.1665, 0.5669], ["Ga", 0.3333, 0.4989, 0.5667], ["Ga", 0.5005, 0.8337, 0.5665], ["Ga", 0.5001, 0.3331, 0.5668], ["Ga", 0.6661, 0.6656, 0.5669], ["Ga", 0.8334, 0.9995, 0.5666], ["Ga", 0.6664, 0.1666, 0.5665], ["Ga", 0.8327, 0.4998, 0.5667], ["Ga", 0.9988, 0.8328, 0.5665], ["Ga", 0.9993, 0.333, 0.566], ["N", 0.0, 0.5, 0.5523], ["N", 0.1667, 0.8333, 0.5523], ["N", 0.0, 0.0, 0.5523], ["N", 0.1667, 0.3333, 0.5523], ["N", 0.3333, 0.6667, 0.5523], ["N", 0.3333, 0.1667, 0.5523], ["N", 0.5, 0.5, 0.5523], ["N", 0.6667, 0.8333, 0.5523], ["N", 0.5, 0.0, 0.5523], ["N", 0.6667, 0.3333, 0.5523], ["N", 0.8333, 0.6667, 0.5523], ["N", 0.8333, 0.1667, 0.5523], ["Ga", 0.0, 0.5, 0.5087], ["Ga", 0.1667, 0.8333, 0.5087], ["Ga", 0.0, 0.0, 0.5087], ["Ga", 0.1667, 0.3333, 0.5087], ["Ga", 0.3333, 0.6667, 0.5087], ["Ga", 0.3333, 0.1667, 0.5087], ["Ga", 0.5, 0.5, 0.5087], ["Ga", 0.6667, 0.8333, 0.5087], ["Ga", 0.5, 0.0, 0.5087], ["Ga", 0.6667, 0.3333, 0.5087], ["Ga", 0.8333, 0.6667, 0.5087], ["Ga", 0.8333, 0.1667, 0.5087], ["N", 0.1667, 0.6667, 0.4945], ["N", 0.3333, 1.0, 0.4945], ["N", 0.1667, 0.1667, 0.4945], ["N", 0.3333, 0.5, 0.4945], ["N", 0.5, 0.8333, 0.4945], ["N", 0.5, 0.3333, 0.4945], ["N", 0.6667, 0.6667, 0.4945], ["N", 0.8333, 1.0, 0.4945], ["N", 0.6667, 0.1667, 0.4945], ["N", 0.8333, 0.5, 0.4945], ["N", 0.0, 0.8333, 0.4945], ["N", 1.0, 0.3333, 0.4945], ["Ga", 0.1667, 0.6667, 0.4509], ["Ga", 0.3333, 1.0, 0.4509], ["Ga", 0.1667, 0.1667, 0.4509], ["Ga", 0.3333, 0.5, 0.4509], ["Ga", 0.5, 0.8333, 0.4509], ["Ga", 0.5, 0.3333, 0.4509], ["Ga", 0.6667, 0.6667, 0.4509], ["Ga", 0.8333, 1.0, 0.4509], ["Ga", 0.6667, 0.1667, 0.4509], ["Ga", 0.8333, 0.5, 0.4509], ["Ga", 0.0, 0.8333, 0.4509], ["Ga", 1.0, 0.3333, 0.4509], ["N", 0.0, 0.5, 0.4367], ["N", 0.1667, 0.8333, 0.4367], ["N", 0.0, 0.0, 0.4367], ["N", 0.1667, 0.3333, 0.4367], ["N", 0.3333, 0.6667, 0.4367], ["N", 0.3333, 0.1667, 0.4367], ["N", 0.5, 0.5, 0.4367], ["N", 0.6667, 0.8333, 0.4367], ["N", 0.5, 0.0, 0.4367], ["N", 0.6667, 0.3333, 0.4367], ["N", 0.8333, 0.6667, 0.4367], ["N", 0.8333, 0.1667, 0.4367], ["Ga", 0.0, 0.5, 0.3931], ["Ga", 0.1667, 0.8333, 0.3931], ["Ga", 0.0, 0.0, 0.3931], ["Ga", 0.1667, 0.3333, 0.3931], ["Ga", 0.3333, 0.6667, 0.3931], ["Ga", 0.3333, 0.1667, 0.3931], ["Ga", 0.5, 0.5, 0.3931], ["Ga", 0.6667, 0.8333, 0.3931], ["Ga", 0.5, 0.0, 0.3931], ["Ga", 0.6667, 0.3333, 0.3931], ["Ga", 0.8333, 0.6667, 0.3931], ["Ga", 0.8333, 0.1667, 0.3931], ["N", 0.1667, 0.6667, 0.3789], ["N", 0.3333, 1.0, 0.3789], ["N", 0.1667, 0.1667, 0.3789], ["N", 0.3333, 0.5, 0.3789], ["N", 0.5, 0.8333, 0.3789], ["N", 0.5, 0.3333, 0.3789], ["N", 0.6667, 0.6667, 0.3789], ["N", 0.8333, 1.0, 0.3789], ["N", 0.6667, 0.1667, 0.3789], ["N", 0.8333, 0.5, 0.3789], ["N", 0.0, 0.8333, 0.3789], ["N", 1.0, 0.3333, 0.3789], ["H", 0.3333, 1.0, 0.3562], ["H", 0.1667, 0.1667, 0.3562], ["H", 0.3333, 0.5, 0.3562], ["H", 0.5, 0.8333, 0.3562], ["H", 0.6667, 0.6667, 0.3562], ["H", 0.6667, 0.1667, 0.3562], ["H", 0.8333, 0.5, 0.3562], ["H", 0.0, 0.8333, 0.3562], ["H", 1.0, 0.3333, 0.3562], ["Ga", 0.9989, 0.5003, 0.9997], ["Ga", 0.1693, 0.8426, 0.0002], ["Ga", 0.9973, 0.9989, 0.0016], ["Ga", 0.1712, 0.3426, 0.0014], ["Ga", 0.3372, 0.671, 0.0019], ["Ga", 0.3373, 0.169, 0.0026], ["Ga", 0.504, 0.5018, 0.0021], ["Ga", 0.6709, 0.8321, 0.999], ["Ga", 0.5026, 0.999, 0.0009], ["Ga", 0.6684, 0.3319, 0.9992], ["Ga", 0.835, 0.6661, 0.9989], ["Ga", 0.8357, 0.1683, 0.9991], ["N", 0.1673, 0.6697, 0.0136], ["N", 0.338, 0.0028, 0.0154], ["N", 0.1673, 0.1703, 0.0139], ["N", 0.3375, 0.5044, 0.0154], ["N", 0.5052, 0.8341, 0.0145], ["N", 0.5046, 0.3355, 0.015], ["N", 0.6706, 0.6683, 0.0147], ["N", 0.8328, 0.0018, 0.0146], ["N", 0.6692, 0.1677, 0.0143], ["N", 0.8329, 0.4995, 0.0139], ["N", 0.9989, 0.8331, 0.0146], ["N", 0.0015, 0.3353, 0.014], ["Ga", 0.1663, 0.667, 0.0574], ["Ga", 0.334, 0.9998, 0.0583], ["Ga", 0.1665, 0.167, 0.0579], ["Ga", 0.334, 0.5006, 0.0585], ["Ga", 0.5014, 0.8337, 0.0579], ["Ga", 0.5015, 0.3338, 0.0582], ["Ga", 0.668, 0.6677, 0.0578], ["Ga", 0.8327, 0.0003, 0.0577], ["Ga", 0.6673, 0.1672, 0.0575], ["Ga", 0.833, 0.5, 0.0574], ["Ga", 0.9996, 0.8327, 0.0578], ["Ga", 0.9996, 0.3333, 0.0576], ["N", 0.0, 0.5, 0.072], ["N", 0.1667, 0.8333, 0.072], ["N", 0.0, 0.0, 0.072], ["N", 0.1667, 0.3333, 0.072], ["N", 0.3333, 0.6667, 0.072], ["N", 0.3333, 0.1667, 0.072], ["N", 0.5, 0.5, 0.072], ["N", 0.6667, 0.8333, 0.072], ["N", 0.5, 0.0, 0.072], ["N", 0.6667, 0.3333, 0.072], ["N", 0.8333, 0.6667, 0.072], ["N", 0.8333, 0.1667, 0.072], ["Ga", 0.0, 0.5, 0.1156], ["Ga", 0.1667, 0.8333, 0.1156], ["Ga", 0.0, 0.0, 0.1156], ["Ga", 0.1667, 0.3333, 0.1156], ["Ga", 0.3333, 0.6667, 0.1156], ["Ga", 0.3333, 0.1667, 0.1156], ["Ga", 0.5, 0.5, 0.1156], ["Ga", 0.6667, 0.8333, 0.1156], ["Ga", 0.5, 0.0, 0.1156], ["Ga", 0.6667, 0.3333, 0.1156], ["Ga", 0.8333, 0.6667, 0.1156], ["Ga", 0.8333, 0.1667, 0.1156], ["N", 0.1667, 0.6667, 0.1298], ["N", 0.3333, 1.0, 0.1298], ["N", 0.1667, 0.1667, 0.1298], ["N", 0.3333, 0.5, 0.1298], ["N", 0.5, 0.8333, 0.1298], ["N", 0.5, 0.3333, 0.1298], ["N", 0.6667, 0.6667, 0.1298], ["N", 0.8333, 1.0, 0.1298], ["N", 0.6667, 0.1667, 0.1298], ["N", 0.8333, 0.5, 0.1298], ["N", 0.0, 0.8333, 0.1298], ["N", 1.0, 0.3333, 0.1298], ["Ga", 0.1667, 0.6667, 0.1734], ["Ga", 0.3333, 1.0, 0.1734], ["Ga", 0.1667, 0.1667, 0.1734], ["Ga", 0.3333, 0.5, 0.1734], ["Ga", 0.5, 0.8333, 0.1734], ["Ga", 0.5, 0.3333, 0.1734], ["Ga", 0.6667, 0.6667, 0.1734], ["Ga", 0.8333, 1.0, 0.1734], ["Ga", 0.6667, 0.1667, 0.1734], ["Ga", 0.8333, 0.5, 0.1734], ["Ga", 0.0, 0.8333, 0.1734], ["Ga", 1.0, 0.3333, 0.1734], ["N", 0.0, 0.5, 0.1876], ["N", 0.1667, 0.8333, 0.1876], ["N", 0.0, 0.0, 0.1876], ["N", 0.1667, 0.3333, 0.1876], ["N", 0.3333, 0.6667, 0.1876], ["N", 0.3333, 0.1667, 0.1876], ["N", 0.5, 0.5, 0.1876], ["N", 0.6667, 0.8333, 0.1876], ["N", 0.5, 0.0, 0.1876], ["N", 0.6667, 0.3333, 0.1876], ["N", 0.8333, 0.6667, 0.1876], ["N", 0.8333, 0.1667, 0.1876], ["Ga", 0.0, 0.5, 0.2312], ["Ga", 0.1667, 0.8333, 0.2312], ["Ga", 0.0, 0.0, 0.2312], ["Ga", 0.1667, 0.3333, 0.2312], ["Ga", 0.3333, 0.6667, 0.2312], ["Ga", 0.3333, 0.1667, 0.2312], ["Ga", 0.5, 0.5, 0.2312], ["Ga", 0.6667, 0.8333, 0.2312], ["Ga", 0.5, 0.0, 0.2312], ["Ga", 0.6667, 0.3333, 0.2312], ["Ga", 0.8333, 0.6667, 0.2312], ["Ga", 0.8333, 0.1667, 0.2312], ["N", 0.1667, 0.6667, 0.2454], ["N", 0.3333, 1.0, 0.2454], ["N", 0.1667, 0.1667, 0.2454], ["N", 0.3333, 0.5, 0.2454], ["N", 0.5, 0.8333, 0.2454], ["N", 0.5, 0.3333, 0.2454], ["N", 0.6667, 0.6667, 0.2454], ["N", 0.8333, 1.0, 0.2454], ["N", 0.6667, 0.1667, 0.2454], ["N", 0.8333, 0.5, 0.2454], ["N", 0.0, 0.8333, 0.2454], ["N", 1.0, 0.3333, 0.2454], ["H", 0.3333, 1.0, 0.2681], ["H", 0.1667, 0.1667, 0.2681], ["H", 0.3333, 0.5, 0.2681], ["H", 0.5, 0.8333, 0.2681], ["H", 0.6667, 0.6667, 0.2681], ["H", 0.6667, 0.1667, 0.2681], ["H", 0.8333, 0.5, 0.2681], ["H", 0.0, 0.8333, 0.2681], ["H", 1.0, 0.3333, 0.2681], ["O", 0.3673, 0.0218, 0.8958], ["Lu", 0.0062, 0.2007, 0.8719], ["Lu", 0.496, 0.1528, 0.6923], ["O", 0.0285, 0.3857, 0.8937], ["Lu", 0.1816, 0.4997, 0.7522], ["O", 0.3275, 0.9933, 0.7218], ["O", 0.3377, 0.1744, 0.9616], ["O", 0.392, 0.6982, 0.7774], ["O", 0.6625, 0.3244, 0.6662], ["O", 0.0118, 0.8336, 0.7236], ["O", 0.0409, 0.0465, 0.8437], ["O", 0.1727, 0.6735, 0.7308], ["O", 0.5059, 0.5537, 0.849], ["O", 0.9885, 0.5593, 0.847], ["O", 0.0037, 0.9833, 0.6658], ["O", 0.2, 0.3592, 0.8458], ["Lu", 0.8594, 0.3417, 0.9279], ["O", 0.6817, 0.1636, 0.716], ["Lu", 0.8635, 0.8356, 0.9319], ["O", 0.8151, 0.69, 0.8355], ["Lu", 0.5938, 0.734, 0.7566], ["O", 0.3353, 0.6616, 0.6643], ["O", 0.3444, 0.4824, 0.7232], ["Lu", 0.8794, 0.6444, 0.8758], ["Lu", 0.2715, 0.3149, 0.6891], ["Lu", 0.1679, 0.6882, 0.942], ["O", 0.9964, 0.5033, 0.9585], ["Lu", 0.3842, 0.8705, 0.7494], ["Lu", 0.5774, 0.2232, 0.8723], ["O", 0.7896, 0.4584, 0.9013], ["O", 0.3287, 0.167, 0.6668], ["Ga", 0.3602, 0.526, 0.9448], ["O", 0.6755, 0.3487, 0.835], ["O", 0.9894, 0.7867, 0.7866], ["Lu", 0.6762, 0.9949, 0.9349], ["O", 0.8318, 0.4618, 0.7217], ["Lu", 0.6842, 0.2784, 0.7535], ["O", 0.6936, 0.8393, 0.9581], ["Lu", 0.6827, 0.4904, 0.6943], ["O", 0.534, 0.3203, 0.7272], ["Lu", 0.8443, 0.8299, 0.6942], ["O", 0.5004, 0.5054, 0.961], ["O", 0.1783, 0.8592, 0.9602], ["Lu", 0.1898, 0.2069, 0.8134], ["Lu", 0.36, 0.5575, 0.8147], ["O", 0.4958, 0.3149, 0.9038], ["Lu", 0.923, 0.127, 0.7521], ["O", 0.1752, 0.1869, 0.8974], ["Lu", 0.9568, 0.6299, 0.752], ["O", 0.9971, 0.5051, 0.6646], ["O", 0.0176, 0.326, 0.7291], ["Lu", 0.3685, 0.8528, 0.8716], ["O", 0.2601, 0.8909, 0.7832], ["O", 0.7749, 0.4663, 0.7826], ["O", 0.3268, 0.1744, 0.784], ["O", 0.829, 0.1801, 0.8442], ["Ga", 0.1233, 0.5441, 0.8705], ["O", 0.6636, 0.8175, 0.6659], ["O", 0.5105, 0.994, 0.9599], ["O", 0.3347, 0.6651, 0.9599], ["Lu", 0.1679, 0.1756, 0.9436], ["Lu", 0.3948, 0.0613, 0.812], ["O", 0.8268, 0.2214, 0.7811], ["Lu", 0.1767, 0.006, 0.8748], ["O", 0.5397, 0.0663, 0.7781], ["O", 0.0521, 0.542, 0.7846], ["O", 0.1726, 0.837, 0.6629], ["O", 0.6627, 0.1524, 0.9061], ["Lu", 0.4707, 0.1333, 0.9358], ["O", 0.233, 0.8983, 0.8427], ["Lu", 0.4867, 0.65, 0.6906], ["O", 0.3972, 0.5389, 0.9046], ["Lu", 0.1241, 0.7251, 0.813], ["O", 0.5534, 0.8417, 0.8898], ["O", 0.6616, 0.3232, 0.9575], ["O", 0.9967, 0.004, 0.9605], ["O", 0.1311, 0.3322, 0.6645], ["Lu", 0.6574, 0.5142, 0.8154], ["Ga", 0.7077, 0.001, 0.8686], ["Lu", 0.8847, 0.8888, 0.8134], ["O", 0.2694, 0.654, 0.8423], ["O", 0.8207, 0.154, 0.6639], ["Lu", 0.1709, 0.6718, 0.6835], ["O", 0.8232, 0.6597, 0.9579], ["Lu", 0.1664, 0.9836, 0.6909], ["O", 0.0346, 0.0661, 0.7822], ["Lu", 0.3867, 0.35, 0.7541], ["O", 0.1888, 0.695, 0.8962], ["O", 0.202, 0.1645, 0.7255], ["Lu", 0.6676, 0.9908, 0.6907], ["Lu", 0.6844, 0.0371, 0.8068], ["O", 0.8326, 0.1731, 0.9581], ["O", 0.5362, 0.0277, 0.8442], ["O", 0.7456, 0.9141, 0.7796], ["Lu", 0.8924, 0.3274, 0.6923], ["O", 0.0047, 0.8378, 0.8973], ["O", 0.356, 0.1981, 0.8459], ["Lu", 0.8729, 0.3842, 0.8148], ["O", 0.4826, 0.4746, 0.6677], ["O", 0.5025, 0.9993, 0.6656], ["Ga", 0.5591, 0.6755, 0.8828], ["O", 0.2371, 0.3837, 0.7841], ["Lu", 0.1512, 0.9832, 0.7586], ["Lu", 0.3611, 0.3609, 0.8762], ["O", 0.711, 0.8949, 0.8378], ["O", 0.6627, 0.6564, 0.7193], ["O", 0.7072, 0.6696, 0.9002], ["O", 0.8382, 0.0319, 0.8991], ["O", 0.5284, 0.5396, 0.7834], ["O", 0.1977, 0.3658, 0.9593], ["Lu", 0.6521, 0.4884, 0.9323], ["O", 0.514, 0.8157, 0.7219], ["O", 0.8216, 0.9824, 0.7189], ["O", 0.8176, 0.6577, 0.6661]]}, "structure_after_r2scan": {"lattice_angstrom": [[9.567, 5.524, 0.0], [-9.567, 5.524, 0.0], [0.0, 0.0, 44.943]], "sites_fractional": [["Ga", 0.9963, 0.4969, 0.6232], ["Ga", 0.1649, 0.8328, 0.6211], ["Ga", 0.998, 0.9971, 0.6246], ["Ga", 0.1573, 0.3313, 0.6243], ["Ga", 0.3333, 0.6636, 0.6226], ["Ga", 0.3317, 0.1655, 0.6238], ["Ga", 0.4964, 0.4936, 0.6251], ["Ga", 0.6654, 0.8289, 0.6239], ["Ga", 0.4985, 0.9973, 0.6244], ["Ga", 0.6657, 0.329, 0.6247], ["Ga", 0.8311, 0.663, 0.625], ["Ga", 0.8305, 0.163, 0.6236], ["N", 0.1656, 0.6639, 0.6095], ["N", 0.3337, 0.0007, 0.6095], ["N", 0.1645, 0.1655, 0.6104], ["N", 0.3311, 0.4951, 0.6101], ["N", 0.4999, 0.8316, 0.6099], ["N", 0.4991, 0.3306, 0.6103], ["N", 0.6624, 0.6609, 0.6104], ["N", 0.8315, 0.996, 0.6101], ["N", 0.6639, 0.1637, 0.6096], ["N", 0.83, 0.4972, 0.61], ["N", 0.9957, 0.8295, 0.6094], ["N", 0.9941, 0.3309, 0.6089], ["Ga", 0.1664, 0.6659, 0.5661], ["Ga", 0.3343, 0.0009, 0.5663], ["Ga", 0.1663, 0.1665, 0.5669], ["Ga", 0.3333, 0.4989, 0.5667], ["Ga", 0.5005, 0.8337, 0.5665], ["Ga", 0.5002, 0.3333, 0.5668], ["Ga", 0.666, 0.6657, 0.5669], ["Ga", 0.8333, 0.9996, 0.5667], ["Ga", 0.6664, 0.1666, 0.5666], ["Ga", 0.8327, 0.4997, 0.5667], ["Ga", 0.9986, 0.8327, 0.5664], ["Ga", 0.9993, 0.333, 0.5661], ["N", 0.0, 0.5, 0.5523], ["N", 0.1667, 0.8333, 0.5523], ["N", 0.0, 0.0, 0.5523], ["N", 0.1667, 0.3333, 0.5523], ["N", 0.3333, 0.6667, 0.5523], ["N", 0.3333, 0.1667, 0.5523], ["N", 0.5, 0.5, 0.5523], ["N", 0.6667, 0.8333, 0.5523], ["N", 0.5, 0.0, 0.5523], ["N", 0.6667, 0.3333, 0.5523], ["N", 0.8333, 0.6667, 0.5523], ["N", 0.8333, 0.1667, 0.5523], ["Ga", 0.0, 0.5, 0.5087], ["Ga", 0.1667, 0.8333, 0.5087], ["Ga", 0.0, 0.0, 0.5087], ["Ga", 0.1667, 0.3333, 0.5087], ["Ga", 0.3333, 0.6667, 0.5087], ["Ga", 0.3333, 0.1667, 0.5087], ["Ga", 0.5, 0.5, 0.5087], ["Ga", 0.6667, 0.8333, 0.5087], ["Ga", 0.5, 0.0, 0.5087], ["Ga", 0.6667, 0.3333, 0.5087], ["Ga", 0.8333, 0.6667, 0.5087], ["Ga", 0.8333, 0.1667, 0.5087], ["N", 0.1667, 0.6667, 0.4945], ["N", 0.3333, 1.0, 0.4945], ["N", 0.1667, 0.1667, 0.4945], ["N", 0.3333, 0.5, 0.4945], ["N", 0.5, 0.8333, 0.4945], ["N", 0.5, 0.3333, 0.4945], ["N", 0.6667, 0.6667, 0.4945], ["N", 0.8333, 1.0, 0.4945], ["N", 0.6667, 0.1667, 0.4945], ["N", 0.8333, 0.5, 0.4945], ["N", 0.0, 0.8333, 0.4945], ["N", 1.0, 0.3333, 0.4945], ["Ga", 0.1667, 0.6667, 0.4509], ["Ga", 0.3333, 1.0, 0.4509], ["Ga", 0.1667, 0.1667, 0.4509], ["Ga", 0.3333, 0.5, 0.4509], ["Ga", 0.5, 0.8333, 0.4509], ["Ga", 0.5, 0.3333, 0.4509], ["Ga", 0.6667, 0.6667, 0.4509], ["Ga", 0.8333, 1.0, 0.4509], ["Ga", 0.6667, 0.1667, 0.4509], ["Ga", 0.8333, 0.5, 0.4509], ["Ga", 0.0, 0.8333, 0.4509], ["Ga", 1.0, 0.3333, 0.4509], ["N", 0.0, 0.5, 0.4367], ["N", 0.1667, 0.8333, 0.4367], ["N", 0.0, 0.0, 0.4367], ["N", 0.1667, 0.3333, 0.4367], ["N", 0.3333, 0.6667, 0.4367], ["N", 0.3333, 0.1667, 0.4367], ["N", 0.5, 0.5, 0.4367], ["N", 0.6667, 0.8333, 0.4367], ["N", 0.5, 0.0, 0.4367], ["N", 0.6667, 0.3333, 0.4367], ["N", 0.8333, 0.6667, 0.4367], ["N", 0.8333, 0.1667, 0.4367], ["Ga", 0.0, 0.5, 0.3931], ["Ga", 0.1667, 0.8333, 0.3931], ["Ga", 0.0, 0.0, 0.3931], ["Ga", 0.1667, 0.3333, 0.3931], ["Ga", 0.3333, 0.6667, 0.3931], ["Ga", 0.3333, 0.1667, 0.3931], ["Ga", 0.5, 0.5, 0.3931], ["Ga", 0.6667, 0.8333, 0.3931], ["Ga", 0.5, 0.0, 0.3931], ["Ga", 0.6667, 0.3333, 0.3931], ["Ga", 0.8333, 0.6667, 0.3931], ["Ga", 0.8333, 0.1667, 0.3931], ["N", 0.1667, 0.6667, 0.3789], ["N", 0.3333, 1.0, 0.3789], ["N", 0.1667, 0.1667, 0.3789], ["N", 0.3333, 0.5, 0.3789], ["N", 0.5, 0.8333, 0.3789], ["N", 0.5, 0.3333, 0.3789], ["N", 0.6667, 0.6667, 0.3789], ["N", 0.8333, 1.0, 0.3789], ["N", 0.6667, 0.1667, 0.3789], ["N", 0.8333, 0.5, 0.3789], ["N", 0.0, 0.8333, 0.3789], ["N", 1.0, 0.3333, 0.3789], ["H", 0.3333, 1.0, 0.3562], ["H", 0.1667, 0.1667, 0.3562], ["H", 0.3333, 0.5, 0.3562], ["H", 0.5, 0.8333, 0.3562], ["H", 0.6667, 0.6667, 0.3562], ["H", 0.6667, 0.1667, 0.3562], ["H", 0.8333, 0.5, 0.3562], ["H", 0.0, 0.8333, 0.3562], ["H", 1.0, 0.3333, 0.3562], ["Ga", 0.9998, 0.5014, 0.0002], ["Ga", 0.1697, 0.8432, 0.0004], ["Ga", 0.9976, 0.9997, 0.0018], ["Ga", 0.1717, 0.3437, 0.0012], ["Ga", 0.3373, 0.6722, 0.0012], ["Ga", 0.3379, 0.1702, 0.0022], ["Ga", 0.5049, 0.5033, 0.0017], ["Ga", 0.6709, 0.8334, 0.9988], ["Ga", 0.5028, 0.0007, 0.0007], ["Ga", 0.6692, 0.3336, 0.9992], ["Ga", 0.8357, 0.6682, 0.999], ["Ga", 0.8358, 0.1686, 0.9992], ["N", 0.1684, 0.6706, 0.0138], ["N", 0.3386, 0.0045, 0.0153], ["N", 0.1682, 0.1716, 0.0138], ["N", 0.3383, 0.506, 0.0151], ["N", 0.505, 0.8352, 0.0142], ["N", 0.505, 0.3368, 0.0148], ["N", 0.6708, 0.6696, 0.0146], ["N", 0.8328, 0.0022, 0.0146], ["N", 0.6697, 0.169, 0.0143], ["N", 0.8337, 0.5012, 0.0139], ["N", 0.9998, 0.8345, 0.0148], ["N", 0.002, 0.3357, 0.0141], ["Ga", 0.1667, 0.6672, 0.0575], ["Ga", 0.3342, 0.0001, 0.0582], ["Ga", 0.1666, 0.1673, 0.0578], ["Ga", 0.3342, 0.501, 0.0583], ["Ga", 0.5013, 0.8338, 0.0576], ["Ga", 0.5015, 0.334, 0.058], ["Ga", 0.6679, 0.6679, 0.0576], ["Ga", 0.8325, 0.0002, 0.0577], ["Ga", 0.6672, 0.1673, 0.0575], ["Ga", 0.8329, 0.5003, 0.0574], ["Ga", 0.9995, 0.8327, 0.0578], ["Ga", 0.9996, 0.3333, 0.0576], ["N", 0.0, 0.5, 0.072], ["N", 0.1667, 0.8333, 0.072], ["N", 0.0, 0.0, 0.072], ["N", 0.1667, 0.3333, 0.072], ["N", 0.3333, 0.6667, 0.072], ["N", 0.3333, 0.1667, 0.072], ["N", 0.5, 0.5, 0.072], ["N", 0.6667, 0.8333, 0.072], ["N", 0.5, 0.0, 0.072], ["N", 0.6667, 0.3333, 0.072], ["N", 0.8333, 0.6667, 0.072], ["N", 0.8333, 0.1667, 0.072], ["Ga", 0.0, 0.5, 0.1156], ["Ga", 0.1667, 0.8333, 0.1156], ["Ga", 0.0, 0.0, 0.1156], ["Ga", 0.1667, 0.3333, 0.1156], ["Ga", 0.3333, 0.6667, 0.1156], ["Ga", 0.3333, 0.1667, 0.1156], ["Ga", 0.5, 0.5, 0.1156], ["Ga", 0.6667, 0.8333, 0.1156], ["Ga", 0.5, 0.0, 0.1156], ["Ga", 0.6667, 0.3333, 0.1156], ["Ga", 0.8333, 0.6667, 0.1156], ["Ga", 0.8333, 0.1667, 0.1156], ["N", 0.1667, 0.6667, 0.1298], ["N", 0.3333, 1.0, 0.1298], ["N", 0.1667, 0.1667, 0.1298], ["N", 0.3333, 0.5, 0.1298], ["N", 0.5, 0.8333, 0.1298], ["N", 0.5, 0.3333, 0.1298], ["N", 0.6667, 0.6667, 0.1298], ["N", 0.8333, 1.0, 0.1298], ["N", 0.6667, 0.1667, 0.1298], ["N", 0.8333, 0.5, 0.1298], ["N", 0.0, 0.8333, 0.1298], ["N", 1.0, 0.3333, 0.1298], ["Ga", 0.1667, 0.6667, 0.1734], ["Ga", 0.3333, 1.0, 0.1734], ["Ga", 0.1667, 0.1667, 0.1734], ["Ga", 0.3333, 0.5, 0.1734], ["Ga", 0.5, 0.8333, 0.1734], ["Ga", 0.5, 0.3333, 0.1734], ["Ga", 0.6667, 0.6667, 0.1734], ["Ga", 0.8333, 1.0, 0.1734], ["Ga", 0.6667, 0.1667, 0.1734], ["Ga", 0.8333, 0.5, 0.1734], ["Ga", 0.0, 0.8333, 0.1734], ["Ga", 1.0, 0.3333, 0.1734], ["N", 0.0, 0.5, 0.1876], ["N", 0.1667, 0.8333, 0.1876], ["N", 0.0, 0.0, 0.1876], ["N", 0.1667, 0.3333, 0.1876], ["N", 0.3333, 0.6667, 0.1876], ["N", 0.3333, 0.1667, 0.1876], ["N", 0.5, 0.5, 0.1876], ["N", 0.6667, 0.8333, 0.1876], ["N", 0.5, 0.0, 0.1876], ["N", 0.6667, 0.3333, 0.1876], ["N", 0.8333, 0.6667, 0.1876], ["N", 0.8333, 0.1667, 0.1876], ["Ga", 0.0, 0.5, 0.2312], ["Ga", 0.1667, 0.8333, 0.2312], ["Ga", 0.0, 0.0, 0.2312], ["Ga", 0.1667, 0.3333, 0.2312], ["Ga", 0.3333, 0.6667, 0.2312], ["Ga", 0.3333, 0.1667, 0.2312], ["Ga", 0.5, 0.5, 0.2312], ["Ga", 0.6667, 0.8333, 0.2312], ["Ga", 0.5, 0.0, 0.2312], ["Ga", 0.6667, 0.3333, 0.2312], ["Ga", 0.8333, 0.6667, 0.2312], ["Ga", 0.8333, 0.1667, 0.2312], ["N", 0.1667, 0.6667, 0.2454], ["N", 0.3333, 1.0, 0.2454], ["N", 0.1667, 0.1667, 0.2454], ["N", 0.3333, 0.5, 0.2454], ["N", 0.5, 0.8333, 0.2454], ["N", 0.5, 0.3333, 0.2454], ["N", 0.6667, 0.6667, 0.2454], ["N", 0.8333, 1.0, 0.2454], ["N", 0.6667, 0.1667, 0.2454], ["N", 0.8333, 0.5, 0.2454], ["N", 0.0, 0.8333, 0.2454], ["N", 1.0, 0.3333, 0.2454], ["H", 0.3333, 1.0, 0.2681], ["H", 0.1667, 0.1667, 0.2681], ["H", 0.3333, 0.5, 0.2681], ["H", 0.5, 0.8333, 0.2681], ["H", 0.6667, 0.6667, 0.2681], ["H", 0.6667, 0.1667, 0.2681], ["H", 0.8333, 0.5, 0.2681], ["H", 0.0, 0.8333, 0.2681], ["H", 1.0, 0.3333, 0.2681], ["O", 0.3706, 0.0222, 0.8951], ["Lu", 0.0123, 0.2011, 0.8725], ["Lu", 0.4951, 0.1507, 0.6925], ["O", 0.0333, 0.3833, 0.8945], ["Lu", 0.1803, 0.4987, 0.7532], ["O", 0.3257, 0.9874, 0.7208], ["O", 0.3386, 0.1764, 0.9611], ["O", 0.3942, 0.6962, 0.7774], ["O", 0.6608, 0.3238, 0.666], ["O", 0.0134, 0.8296, 0.7211], ["O", 0.0398, 0.0442, 0.8433], ["O", 0.1709, 0.6698, 0.7309], ["O", 0.5161, 0.551, 0.8487], ["O", 0.9969, 0.5502, 0.8469], ["O", 0.001, 0.9804, 0.6651], ["O", 0.2014, 0.3558, 0.8462], ["Lu", 0.8633, 0.3433, 0.9284], ["O", 0.6838, 0.165, 0.7163], ["Lu", 0.8628, 0.8413, 0.9316], ["O", 0.8578, 0.6958, 0.8337], ["Lu", 0.5939, 0.7338, 0.7567], ["O", 0.3337, 0.6612, 0.664], ["O", 0.3431, 0.4816, 0.7235], ["Lu", 0.9061, 0.6528, 0.8779], ["Lu", 0.2725, 0.3147, 0.6891], ["Lu", 0.1634, 0.6872, 0.9414], ["O", 0.9998, 0.5024, 0.9592], ["Lu", 0.3762, 0.8637, 0.7498], ["Lu", 0.5738, 0.209, 0.8704], ["O", 0.8153, 0.4807, 0.9052], ["O", 0.331, 0.168, 0.6663], ["Ga", 0.3614, 0.5264, 0.9444], ["O", 0.6841, 0.3544, 0.8361], ["O", 0.9716, 0.7902, 0.7818], ["Lu", 0.674, 0.9975, 0.9346], ["O", 0.8286, 0.4604, 0.7212], ["Lu", 0.6789, 0.2755, 0.754], ["O", 0.6902, 0.8413, 0.9578], ["Lu", 0.6784, 0.4889, 0.6941], ["O", 0.5321, 0.3179, 0.7273], ["Lu", 0.8432, 0.8277, 0.6941], ["O", 0.5026, 0.5074, 0.9605], ["O", 0.1796, 0.858, 0.9605], ["Lu", 0.191, 0.2063, 0.8133], ["Lu", 0.3674, 0.5585, 0.8151], ["O", 0.5084, 0.3184, 0.9021], ["Lu", 0.9146, 0.1244, 0.7525], ["O", 0.1815, 0.1881, 0.8972], ["Lu", 0.959, 0.6303, 0.7495], ["O", 0.9994, 0.5056, 0.6645], ["O", 0.0143, 0.3263, 0.7303], ["Lu", 0.3666, 0.8475, 0.8709], ["O", 0.2406, 0.8795, 0.7825], ["O", 0.7766, 0.4655, 0.7826], ["O", 0.3236, 0.1716, 0.7829], ["O", 0.8212, 0.156, 0.8458], ["Ga", 0.132, 0.5402, 0.8707], ["O", 0.6618, 0.8171, 0.6658], ["O", 0.5115, 0.9991, 0.9597], ["O", 0.3329, 0.6651, 0.959], ["Lu", 0.167, 0.1755, 0.9435], ["Lu", 0.3806, 0.0481, 0.8108], ["O", 0.818, 0.2163, 0.7824], ["Lu", 0.1798, 0.0062, 0.875], ["O", 0.5308, 0.0581, 0.7775], ["O", 0.0502, 0.5484, 0.7848], ["O", 0.1743, 0.8375, 0.6619], ["O", 0.6678, 0.1611, 0.9065], ["Lu", 0.4752, 0.1403, 0.9351], ["O", 0.221, 0.8863, 0.8426], ["Lu", 0.4839, 0.6498, 0.6908], ["O", 0.4005, 0.5372, 0.9042], ["Lu", 0.0805, 0.7253, 0.813], ["O", 0.5579, 0.8422, 0.8895], ["O", 0.6635, 0.3271, 0.9575], ["O", 0.9973, 0.0048, 0.9608], ["O", 0.1321, 0.3309, 0.6643], ["Lu", 0.671, 0.5225, 0.8166], ["Ga", 0.7232, 0.9808, 0.8687], ["Lu", 0.8858, 0.8923, 0.8122], ["O", 0.2904, 0.6482, 0.8468], ["O", 0.8201, 0.1555, 0.664], ["Lu", 0.1714, 0.6744, 0.6835], ["O", 0.8239, 0.6655, 0.9581], ["Lu", 0.1667, 0.9842, 0.6897], ["O", 0.0325, 0.0691, 0.7819], ["Lu", 0.389, 0.3522, 0.7545], ["O", 0.1735, 0.6944, 0.8949], ["O", 0.2018, 0.1619, 0.7245], ["Lu", 0.6678, 0.9907, 0.691], ["Lu", 0.6736, 0.0294, 0.8074], ["O", 0.8334, 0.1719, 0.9582], ["O", 0.521, 0.0197, 0.8417], ["O", 0.7436, 0.9169, 0.7794], ["Lu", 0.8922, 0.3286, 0.6927], ["O", 0.0132, 0.8477, 0.8993], ["O", 0.3551, 0.1931, 0.8449], ["Lu", 0.8745, 0.3852, 0.8141], ["O", 0.4821, 0.4752, 0.6676], ["O", 0.5043, 0.9998, 0.6653], ["Ga", 0.5611, 0.6728, 0.8824], ["O", 0.24, 0.3859, 0.7846], ["Lu", 0.1458, 0.984, 0.757], ["Lu", 0.3685, 0.3586, 0.8757], ["O", 0.701, 0.8706, 0.8368], ["O", 0.6609, 0.6556, 0.7189], ["O", 0.7143, 0.6726, 0.8988], ["O", 0.8462, 0.0219, 0.9004], ["O", 0.5352, 0.5398, 0.784], ["O", 0.1994, 0.3665, 0.9592], ["Lu", 0.6589, 0.4939, 0.9319], ["O", 0.512, 0.8155, 0.7221], ["O", 0.8226, 0.9813, 0.7187], ["O", 0.8145, 0.6548, 0.6657]]}, "definitions": "The barrier for holes is the channel's valence edge less the insulator's, and that for electrons is the insulator's conduction edge less the channel's. By our own rule, the glass's valence edge passes over one filled level for every 20 anions, which in oxides usually puts it 0.2 to 0.7 eV under the highest, and with nitrogen can put it further. Its conduction edge passes over up to as many empty levels that are spread over fewer than ten atoms.", "run_times": ["r²SCAN and HSE06 on the channel's crystal (4 atoms): 11 s on 16 vCPUs (Intel Xeon).", "melt, quench and vibrations of the glass with PET-MAD, 6 runs (100 atoms): 2,247 to 3,230 s each on 4 vCPUs (AMD EPYC).", "r²SCAN relaxation of the glass in the DFT code, 6 runs (100 atoms): 243 to 832 s each on 16 vCPUs (AMD EPYC, Intel Xeon).", "levels of the glass in the DFT code, once with HSE06 and twice with dielectric-dependent PBE0, 6 runs (100 atoms): 797 to 1,416 s each on 16 vCPUs (Intel Xeon).", "melt and quench of the insulator on the channel with PET-MAD, 10 runs (282 atoms): 1,160 to 3,391 s each on 16 vCPUs (AMD EPYC).", "r²SCAN relaxation of the stack in the DFT code, 10 runs (372 atoms): 436 to 831 s each on 16 vCPUs (Intel Xeon)."]}